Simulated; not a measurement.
{"formula": "SrTiO3", "space_group": "Imma", "property": "point defect", "of": {"defect": "Al on Ti's site"}, "method": {"name": "HSE06 supercell at one k-point, with the atoms held where r²SCAN left them after a search in PBEsol, and corrected for its size", "program": "VASP 6.6.1, with our DFT code for the band gap and the permittivities, and pydefect 0.10.1 for the correction"}, "notes": ["Charges from +1 to −1 were calculated, in a supercell of 60 atoms whose images lie 9.6 Å apart. There, at one mean-value k-point, away from Γ, VASP relaxed ten defect structures with PBEsol, and then, with r²SCAN, the best at each charge that the defect held. A relaxation stops, often at its first step in the second functional, once it is predicted to gain under 4 meV more in the first or 8 meV in the second, and that gain is counted. One that runs out of steps may have up to 50 meV left. The size correction (after Kumagai and Oba) uses a static permittivity taken as over 200. In our DFT code's perturbation theory with r²SCAN a polar vibration is imaginary, at 91i cm⁻¹, so the crystal has no static permittivity of its own, and that vibration is taken as real and very soft.", "This Al has no valence electron left to give once the defect's charge is −1, so at +1 the further holes are on the host's atoms. Only the nearest neighbours are listed, so longer bonds may be left out.", "In such a compound of Ti, HSE06's gap may be too wide as well as too narrow, and the levels' depths err with it.", "The remaining notes are on the crystal's structure and ground state.", "The gap in r²SCAN is typically 20 to 30% too narrow, by our tests."], "caution": "Some of these results are doubtful; see the notes after them.", "structure": {"cell": {"a": 5.522, "b": 7.805, "c": 5.53}, "sites": [["Sr", "4e", 0, 0.25, 0.5003], ["Ti", "4a", 0, 0, 0], ["O", "4e", 0, 0.25, 0.0228], ["O", "8g", 0.25, 0.5115, 0.25]], "relaxed_in": "r²SCAN", "starting_structure": "a calculated one from the Open Quantum Materials Database"}, "values": {"host_band_gap_eV": 3.38, "stable_charges": null, "transition_levels": [{"charges": "+1/-1", "above_valence_band_eV": null, "below_conduction_band_eV": null}]}, "ground_state": {"method": "r²SCAN", "program": "our DFT code", "energy_above_hull_meV_per_atom": 0, "magnetic_order": "none"}, "notes_on_the_results": {"notes": ["By its imaginary polar vibration the perfect crystal would distort at 0 K, and these numbers are for the undistorted form.", "VASP then ran HSE06 on three of the defect's structures and on the perfect cell, with the atoms held. Those are the states that were stable in r²SCAN or might become so, and the hybrid hasn't tested any other charge. The valence-band top is the perfect cell's highest level, moved by r²SCAN's step from its k-point to the true top, and the gap of 3.4 eV is HSE06's by our DFT code.", "The study in r²SCAN has these doubts. At a charge of +1, but for the move of the valence-band top to HSE06's, holes are bound hardly more deeply than in the perfect crystal, if at all, and may lie on the host. So that charge isn't counted. Whether a charge more positive than −1 is stable isn't known, since that turns on an energy that this method can't give. The hybrid ran only on its structures, so a level beside a charge of +1 isn't settled here either.", "As the Fermi level rises through the gap, the defect's charge seems to go from +1 to −1. (+1/−1) isn't settled, and came out 0.61 eV above the valence-band top and 2.77 eV below the conduction-band bottom. It takes more than one electron at once (negative U), and there the charge 0 lies 0.31 eV higher.", "Counting from the valence-band top, the study from r²SCAN's energies, in the same gap, has (+1/−1) at 0.44 eV. Not all of that study's levels are settled.", "At a charge of −1, it has 6 O at 1.94 Å, where Ti had 6 O at 1.96 Å. At a charge of +1, it has 6 O at 1.79 to 1.95 Å, where Ti had 6 O at 1.96 Å, and one O atom has moved 1.0 Å off its site, and two O have formed a bond of 1.54 Å.", "At a charge of +1, HSE06 leaves a force of 0.8 eV/Å, net of any in the perfect cell, on an atom, so that state might gain up to some tenths of an eV by relaxing.", "The remaining notes are on the crystal's structure and ground state.", "The crystal's relaxation began in space group Pnma with 20 atoms in the primitive cell, and ended within 0.03 Å of the higher symmetry of space group Imma."], "on_the_method": {"known_error": "Only two deep acceptors' levels were checked, which were 0.06 and 0.13 eV deeper than measured."}}, "run_times": {"this_property": ["Our DFT code, r²SCAN single point, 2 runs (10 atoms): 5 s (4×4×4 k-mesh) and 11 s (300 k-points) on 4 vCPUs (Intel Xeon).", "Our DFT code, HSE06 single point with band energies (10 atoms, 4×4×4 k-mesh, bands at 4 k-points): 26 s on 16 vCPUs (Intel Xeon).", "Our DFT code, r²SCAN single point with band energies (10 atoms, 6×6×6 k-mesh, bands at 4 k-points): 8 s on 4 vCPUs (Intel Xeon).", "Our DFT code, r²SCAN DFPT Γ-point phonons, permittivity and Born charges with their ground state (10 atoms, 5×5×5 k-mesh, further k-points of its own for the field's response): 18 s on 16 vCPUs (AMD EPYC).", "pydefect, finite-size charge corrections, 17 runs: 2 to 3 s each on 4 vCPUs, summing to 41 s.", "Its runs, timed or not, include those on the perfect crystal, and the semilocal search for the defect's structures."]}}